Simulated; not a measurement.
{"material": "HfO2 with Be on 3.12% of the cation sites and compensating vacancies on 1.56% of the O sites, as a (001) film at 0% biaxial strain", "wanted": "its permittivity, stiffness and piezoelectric constants", "series": ["HfO2 with 1 X on cation sites and 1 anion vacancy, in a cell of 32 formula units, as a (001) film at 0% strain: the element X changes", "Fluorite oxides with 1 Be on cation sites and 1 anion vacancy, in a cell of 32 formula units, as a (001) film at 0% strain: the host changes", "HfO2 with 1 Be on cation sites and 1 anion vacancy, in a cell of 32 formula units, as a (001) film: the strain changes"], "method": "Plane-wave PAW DFT in our DFT code, at 0 K, in a neutral periodic cell of 32 formula units, Hf31BeO63, with a smooth cutoff centred at 570 eV (510 in HSE06). Structures were searched with the learned potential PET-MAD, and relaxed on the forces of r²SCAN+rVV10. The cations are in one fixed quasi-random arrangement. Vacancies and guest anions are on the lowest sites that a search of each stress-free phase found. The search for the tetragonal phase leans against forms in which Hf and Zr lose their eighth bond, so such a form can lie lower. The film is a bulk cell with no surfaces, whose plane is held at this strain from the same composition's stress-free polar phase (positive is tensile). It can stretch and shear out of that plane. The other phases are clamped to that plane, each in the lowest of the orientations that fit it best. One that wasn't found may last in an orientation that fits less well. Values in r²SCAN, PBEsol and LDA are each relaxed again in that functional, on its own lattice. Gaps are between the last filled and the first empty level on four k-points that include Γ, after a search for lower electronic states, and HSE06's are on the r²SCAN+rVV10 structures. Optical permittivities and Born charges are by perturbation theory, on k-points that our DFT code refines. The ions' harmonic response, the stiffness and the Berry phases are by finite differences on the k-point (¼, ¼, ¼).", "definitions": "Permittivities are relative and at fixed strain, stiffnesses are at fixed field, and piezoelectric constants are the proper ones. All are those of one domain, with no part from moving walls, hopping defects or a change of phase. Axes 1, 2 and 3 are x, y and z, which lie along or near each cell's a, b and c. In the polar phase a is the long axis, and c points along the polarisation as counted from the fluorite structure. The tetragonal phase has a cell like the fluorite's, and its fourfold axis is that of its largest shift, which is usually a. d33f is along the normal of the film, with the plane across it clamped. A mean is a third of the trace. Stiffnesses are the slopes of the stress in the strained state, and C13 is that of σ3. The effective polar frequency is that at which one vibration with all the Born charges' strength would give the ions' part of the permittivity. The shifts are means along axis 3, for a field or a strain along it, and linearity is tested only there. Coordinations are Hoppe's effective ones.", "known_errors": ["Mean errors of r²SCAN+rVV10 against measurements at room temperature, with marks that were set beforehand: monoclinic and polar fluorites' static permittivity, 17% on 4 values (mark 25%); bulk yttria-stabilised zirconia's static permittivity, 21% on 4 values (mark 20%) and 44% on 1 change with doping, which misses; doped tetragonal and cubic films' static permittivity, 41% on 6 values (mark 25%), which misses; yttria-stabilised zirconia's optical permittivity, 9% on 1 value (mark 10%).", "For HfO2 and its alloys alone, the sizes were off by these amounts: static permittivity −31 to +145% (8 values).", "For ZrO2 and its alloys alone, the sizes were off by these amounts: static permittivity −11 to +27% (6 values); optical permittivity +9% (1 value).", "Laboratories differ by up to about half on these permittivities. Stiffnesses, piezoelectric constants, strained films and uncompensated vacancies weren't checked against measurements.", "Against denser k-meshes, in one or two doped cells, the semilocal permittivities, stiffnesses and e33 moved by 0.2% at most, and the shears' e by under 2%, but the one k-point splits tetragonal HfO2's two equal principal values by up to 6%.", "In 16 polar cells VASP, along our DFT code's patterns of shifts, differed on average by 2.9% in the ions' part of ε33, 3.7% in e33 and 0.6% in C33.", "In 3 doped hafnias, the standard deviation between two or three quasi-random arrangements was 0 to 2% in the monoclinic phase's mean static permittivity, 1 to 5% in the polar one's, 18 to 39% in the tetragonal one's and 7 to 43% in e33.", "In 5 doped zirconias, the standard deviation between two or three quasi-random arrangements was 0 to 1% in the monoclinic phase's mean static permittivity, 1 to 10% in the polar one's, 2 to 7% in the tetragonal one's and 3 to 32% in e33."], "doubts": ["Some of these results are doubtful; see the notes after them."], "phases": {"polar orthorhombic (Pca2₁)": {"mean_static_permittivity": {"r²SCAN+rVV10": 20.9, "r²SCAN": 21.7, "PBEsol": 22.4, "LDA": 21.2}, "static_permittivity_normal_to_the_film": {"r²SCAN+rVV10": 21.8, "r²SCAN": 22.7, "PBEsol": 23.1, "LDA": 21.8}, "static_permittivity_11_22_33": {"r²SCAN+rVV10": [18.4, 22.6, 21.8], "r²SCAN": [18.9, 23.5, 22.7], "PBEsol": [19.7, 24.5, 23.1], "LDA": [18.8, 23.2, 21.8]}, "mean_optical_permittivity": {"r²SCAN+rVV10": 4.65, "r²SCAN": 4.63, "PBEsol": 5.05, "LDA": 5.07}, "e33_C_per_m2": {"r²SCAN+rVV10": -1.64, "r²SCAN": -1.57, "PBEsol": -1.64, "LDA": -1.77}, "e31_C_per_m2": {"r²SCAN+rVV10": -1.52, "r²SCAN": -1.8, "PBEsol": -1.49, "LDA": -1.18}, "e32_C_per_m2": {"r²SCAN+rVV10": -1.48, "r²SCAN": -1.52, "PBEsol": -1.49, "LDA": -1.46}, "e15_C_per_m2": {"r²SCAN+rVV10": -0.16, "r²SCAN": -0.22, "PBEsol": -0.13, "LDA": -0.05}, "e24_C_per_m2": {"r²SCAN+rVV10": 0.57, "r²SCAN": 0.55, "PBEsol": 0.62, "LDA": 0.67}, "d33f_pm_per_V": {"r²SCAN+rVV10": -4.38, "r²SCAN": -4.21, "PBEsol": -4.62, "LDA": -4.83}, "C11_C22_C33_GPa": {"r²SCAN+rVV10": [378, 391, 378], "r²SCAN": [354, 388, 379], "PBEsol": [360, 371, 360], "LDA": [397, 389, 372]}, "C23_C13_C12_GPa": {"r²SCAN+rVV10": [124, 113, 148], "r²SCAN": [121, 103, 137], "PBEsol": [119, 112, 143], "LDA": [127, 130, 162]}, "C44_C55_C66_GPa": {"r²SCAN+rVV10": [93, 89, 129], "r²SCAN": [91, 81, 124], "PBEsol": [85, 81, 121], "LDA": [90, 91, 131]}, "gap_eV": {"r²SCAN+rVV10": 4.24, "r²SCAN": 4.34, "PBEsol": 3.82, "LDA": 3.74, "HSE06": 5.43}, "lattice_constants_A": {"r²SCAN+rVV10": [5.232, 5.032, 5.033], "r²SCAN": [5.248, 5.045, 5.05], "PBEsol": [5.229, 5.033, 5.033], "LDA": [5.182, 4.992, 4.987]}, "what_explains_them_in_r²SCAN+rVV10": {"angles_deg": [90.4, 90.1, 90.0], "volume_per_cation_site_A3": 33.13, "density_g_per_cm3": 10.26, "by_element": {"Be": {"coordination": 3.0, "bond_A": 1.565, "bader_charge_e": 1.76, "mean_born_charge_e": 1.98, "shift_against_O_pm_per_MV_per_cm": 0.12, "shift_against_O_pm_per_percent_of_strain": -0.02}, "Hf": {"coordination": 6.7, "bond_A": 2.126, "bader_charge_e": 2.73, "mean_born_charge_e": 5.19, "shift_against_O_pm_per_MV_per_cm": 0.71, "shift_against_O_pm_per_percent_of_strain": -1.17}, "O": {"coordination": 3.3, "bond_A": 2.1, "bader_charge_e": -1.37, "mean_born_charge_e": -2.58}}, "mean_stress_in_the_plane_GPa": 0.0, "anions'_mean_polar_shift_A": 0.266, "vacancies'_and_guest_anions'_sites": [{"what": "anion vacancy", "bonded_sites": ["Be", "Hf", "Hf", "Hf"], "nearest_dopant_A": 2.1}], "effective_polar_frequency_per_cm": 309, "ions'_part_of_the_permittivity_33": {"linear": 17.2, "between fields of ±1 MV/cm": 17.2}, "with_the_ions_clamped": {"e33_C_per_m2": 0.59, "C33_GPa": 450}, "ions'_part_of_e33_C_per_m2": {"linear": -2.23, "between strains of ±0.5%": -2.24}}}, "tetragonal (P4₂/nmc)": {"orientation": "It has its fourfold axis in the film's plane.", "mean_static_permittivity": {"r²SCAN+rVV10": 32.1, "r²SCAN": 33.3, "PBEsol": 34.0, "LDA": 32.3}, "static_permittivity_normal_to_the_film": {"r²SCAN+rVV10": 34.8, "r²SCAN": 37.1, "PBEsol": 37.2, "LDA": 34.3}, "static_permittivity's_principal_values": {"r²SCAN+rVV10": [19.2, 34.8, 42.3], "r²SCAN": [19.5, 37.1, 43.3], "PBEsol": [20.5, 37.2, 44.3], "LDA": [19.9, 34.3, 42.7]}, "mean_optical_permittivity": {"r²SCAN+rVV10": 4.65, "r²SCAN": 4.62, "PBEsol": 5.04, "LDA": 5.06}, "gap_eV": {"r²SCAN+rVV10": 4.88, "r²SCAN": 4.91, "PBEsol": 4.36, "LDA": 4.32, "HSE06": 6.08}, "lattice_constants_A": {"r²SCAN+rVV10": [5.232, 5.032, 5.047], "r²SCAN": [5.248, 5.045, 5.059], "PBEsol": [5.229, 5.033, 5.046], "LDA": [5.182, 4.992, 5.002]}, "share_of_Hf_and_Zr_with_eight_bonds_of_those_that_vacancies_allow": {"r²SCAN+rVV10": 0.41, "r²SCAN": 0.37, "PBEsol": 0.41, "LDA": 0.44}, "what_explains_them_in_r²SCAN+rVV10": {"angles_deg": [88.3, 89.3, 90.0], "volume_per_cation_site_A3": 33.2, "density_g_per_cm3": 10.239, "by_element": {"Be": {"coordination": 3.8, "bond_A": 1.659, "bader_charge_e": 1.77, "mean_born_charge_e": 2.03, "shift_against_O_pm_per_MV_per_cm": 0.68}, "Hf": {"coordination": 6.4, "bond_A": 2.125, "bader_charge_e": 2.73, "mean_born_charge_e": 5.18, "shift_against_O_pm_per_MV_per_cm": 1.26}, "O": {"coordination": 3.2, "bond_A": 2.101, "bader_charge_e": -1.37, "mean_born_charge_e": -2.58}}, "mean_stress_in_the_plane_GPa": 1.2, "anions'_mean_tetragonal_shift_along_a_b_c_A": [0.3, 0.03, 0.03], "vacancies'_and_guest_anions'_sites": [{"what": "anion vacancy", "bonded_sites": ["Be", "Hf", "Hf", "Hf"], "nearest_dopant_A": 2.1}], "effective_polar_frequency_per_cm": 236, "ions'_part_of_the_permittivity_33": {"linear": 30.1, "between fields of ±1 MV/cm": 30.2}}}, "monoclinic (P2₁/c)": {"orientation": "It has its long axis (when stress-free) along the film's normal and its twofold axis in the film's plane.", "mean_static_permittivity": {"r²SCAN+rVV10": 17.1, "r²SCAN": 17.5, "PBEsol": 18.0, "LDA": 17.2}, "static_permittivity_normal_to_the_film": {"r²SCAN+rVV10": 14.5, "r²SCAN": 14.8, "PBEsol": 15.1, "LDA": 14.4}, "static_permittivity's_principal_values": {"r²SCAN+rVV10": [14.2, 18.5, 18.7], "r²SCAN": [14.5, 18.9, 19.1], "PBEsol": [14.9, 19.5, 19.8], "LDA": [14.2, 18.5, 19.0]}, "mean_optical_permittivity": {"r²SCAN+rVV10": 4.53, "r²SCAN": 4.5, "PBEsol": 4.89, "LDA": 4.92}, "gap_eV": {"r²SCAN+rVV10": 4.15, "r²SCAN": 4.25, "PBEsol": 3.78, "LDA": 3.69, "HSE06": 5.34}, "lattice_constants_A": {"r²SCAN+rVV10": [5.232, 5.032, 5.243], "r²SCAN": [5.248, 5.045, 5.271], "PBEsol": [5.229, 5.033, 5.255], "LDA": [5.182, 4.992, 5.208]}, "what_explains_them_in_r²SCAN+rVV10": {"angles_deg": [98.7, 90.0, 90.0], "volume_per_cation_site_A3": 34.11, "density_g_per_cm3": 9.966, "by_element": {"Be": {"coordination": 3.0, "bond_A": 1.571, "bader_charge_e": 1.76, "mean_born_charge_e": 2.03, "shift_against_O_pm_per_MV_per_cm": 0.36}, "Hf": {"coordination": 6.6, "bond_A": 2.124, "bader_charge_e": 2.72, "mean_born_charge_e": 5.1, "shift_against_O_pm_per_MV_per_cm": 0.41}, "O": {"coordination": 3.3, "bond_A": 2.096, "bader_charge_e": -1.37, "mean_born_charge_e": -2.54}}, "mean_stress_in_the_plane_GPa": 0.5, "vacancies'_and_guest_anions'_sites": [{"what": "anion vacancy", "bonded_sites": ["Be", "Hf", "Hf"], "nearest_dopant_A": 2.0}], "effective_polar_frequency_per_cm": 346, "ions'_part_of_the_permittivity_33": {"linear": 10.1, "between fields of ±1 MV/cm": 10.1}}}}, "r²SCAN+rVV10_structure_of_the_polar_phase": {"cell_A": [[10.463, 0.0, 0.0], [0.0, 10.064, 0.0], [-0.011, -0.076, 10.066]], "fractional_positions": {"Be": "0.9530 0.0874 0.9891", "Hf": "0.9832 0.9907 0.5032; 0.0011 0.7427 0.7428; 0.0168 0.7604 0.2453; 0.9833 0.4847 0.0037; 0.9828 0.4886 0.4974; 0.0156 0.2572 0.7509; 0.0163 0.2522 0.2483; 0.7720 0.9868 0.7581; 0.7733 0.9841 0.2437; 0.7385 0.7575 0.0015; 0.7359 0.7583 0.5001; 0.7659 0.4860 0.7520; 0.7671 0.4897 0.2492; 0.7305 0.2563 0.0014; 0.7359 0.2539 0.4985; 0.4824 0.9885 0.0016; 0.4904 0.9883 0.4962; 0.5179 0.7551 0.7486; 0.5186 0.7548 0.2507; 0.4851 0.4872 0.0046; 0.4854 0.4892 0.5004; 0.5182 0.2584 0.7490; 0.5173 0.2536 0.2516; 0.2763 0.0024 0.7392; 0.2661 0.9859 0.2496; 0.2397 0.7472 0.0086; 0.2344 0.7581 0.5039; 0.2645 0.4938 0.7540; 0.2656 0.4876 0.2550; 0.2337 0.2537 0.0018; 0.2330 0.2598 0.4999", "O": "0.8694 0.8397 0.8680; 0.8827 0.8562 0.6224; 0.8699 0.8560 0.3785; 0.8707 0.8347 0.1338; 0.9356 0.5749 0.8186; 0.8204 0.5921 0.5755; 0.9347 0.5878 0.3176; 0.8138 0.5797 0.0633; 0.8661 0.3474 0.8759; 0.8846 0.3536 0.6241; 0.8668 0.3543 0.3749; 0.8822 0.3505 0.1267; 0.9383 0.0888 0.8323; 0.8204 0.0913 0.5794; 0.9340 0.0887 0.3253; 0.8221 0.0889 0.0659; 0.6140 0.8897 0.8753; 0.6371 0.8944 0.6261; 0.6208 0.8909 0.3739; 0.6314 0.8960 0.1235; 0.6815 0.6546 0.8166; 0.5674 0.6588 0.5705; 0.6850 0.6565 0.3224; 0.5689 0.6561 0.0726; 0.6157 0.3933 0.8755; 0.6348 0.3926 0.6242; 0.6173 0.3915 0.3756; 0.6319 0.3916 0.1264; 0.6842 0.1575 0.8203; 0.5669 0.1600 0.5675; 0.6859 0.1556 0.3185; 0.5664 0.1578 0.0694; 0.3473 0.8663 0.8773; 0.3877 0.8569 0.6242; 0.3683 0.8509 0.3758; 0.3890 0.8502 0.1246; 0.4260 0.5969 0.8298; 0.3176 0.5915 0.5757; 0.4352 0.5860 0.3221; 0.3187 0.5843 0.0774; 0.3657 0.3564 0.8763; 0.3821 0.3573 0.6282; 0.3675 0.3525 0.3778; 0.3840 0.3515 0.1274; 0.4384 0.0916 0.8198; 0.3211 0.0900 0.5635; 0.4368 0.0839 0.3174; 0.3166 0.0876 0.0726; 0.1303 0.8915 0.6513; 0.1196 0.8946 0.3837; 0.1447 0.8786 0.1270; 0.1740 0.6731 0.8246; 0.0657 0.6592 0.5660; 0.1854 0.6564 0.3257; 0.0682 0.6512 0.0719; 0.1179 0.3936 0.8752; 0.1333 0.3962 0.6257; 0.1167 0.3898 0.3759; 0.1346 0.3903 0.1270; 0.1846 0.1571 0.8202; 0.0708 0.1576 0.5733; 0.1848 0.1574 0.3183; 0.0615 0.1602 0.0634"}}, "notes_on_the_results": {"doubts": ["In every method the tetragonal cell has distorted with the cell's own period, and only 37 to 44% of the Hf and Zr that could have eight bonds keep them. That can halve its permittivity."]}, "run_times": ["one phase's search with PET-MAD, and its r²SCAN+rVV10 relaxations in our DFT code, 6 runs (95 atoms): 667 to 2,602 s each on 4 vCPUs (AMD EPYC).", "one phase's r²SCAN+rVV10 relaxations in our DFT code as a clamped film, with starts and steps from PET-MAD, 3 runs (95 atoms): 389 to 1,044 s each on 8 vCPUs (Intel Xeon).", "r²SCAN+rVV10 relaxations and responses to fields and strains, for 3 phases, in our DFT code (95 atoms): 8,292 s on 16 vCPUs (Intel Xeon).", "the phases relaxed again in r²SCAN, in our DFT code, with steps from PET-MAD (95 atoms): 402 s on 8 vCPUs (Intel Xeon).", "r²SCAN relaxations and responses to fields and strains, for 3 phases, in our DFT code (95 atoms): 1,608 s on 16 vCPUs (AMD EPYC).", "the phases relaxed again in PBEsol, in our DFT code, with steps from PET-MAD (95 atoms): 589 s on 8 vCPUs (Intel Xeon).", "PBEsol relaxations and responses to fields and strains, for 3 phases, in our DFT code (95 atoms): 4,983 s on 16 vCPUs (Intel Xeon).", "the phases relaxed again in LDA, in our DFT code, with steps from PET-MAD (95 atoms): 262 s on 8 vCPUs (Intel Xeon).", "LDA relaxations and responses to fields and strains, for 3 phases, in our DFT code (95 atoms): 1,253 s on 16 vCPUs (AMD EPYC).", "HSE06 single points in our DFT code, with a search for lower electronic states (95 atoms): 29 s on one H100."]}